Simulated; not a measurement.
{"material": "P4/mmm TiAl(110) on P6/mmm SrPd₅(10-10)", "family": "joints between two conductors", "design": {"substrate": "SrPd5", "film": "TiAl", "fit": 1}, "method": "One abrupt interface between two stoichiometric slabs in vacuum, at 0 K, with the film strained to the substrate. Each crystal was relaxed beforehand in r²SCAN+rVV10 in VASP. The learned potential PET-MAD ranked its faces and endings, and with D3 chose the arrangement, and but for a ferromagnet set the film's thinning and inner displacements and each slab's far face, which DFT holds as they are. r²SCAN+rVV10 in our DFT code (PAW, 480 eV, dipole correction) relaxed up to 6 Å on each side of the interface, and the same atoms of each slab alone, for up to three pairs of endings. The values are those of the pair with the highest work of separation less what its two cuts cost in the potential.", "check_against_measurements": {"summary": "The works were compared with published values for 30 pairs. The 6 pairs of solid elements, whose values rest on estimated surface energies, were 0.27 J/m² off (root mean square), but the 24 of a metal on a carbide, nitride or boride, mostly measured as liquid drops and then raised by 28% (the median by which the solid metals' calculated surface energies exceed their liquids' measured surface tensions), were 1.3 J/m² too high on average, and their differences hardly beat predicting none (1.15 against 1.26 J/m²). The work functions of 41 faces, nearly all of elements, were 0.31 eV off, and 0.11 eV too low on average. Works between other compounds, and the distance, are unchecked. About a fifth of the library was added after this comparison: most of its magnets, ordered alloys and semimetals, every crystal of over 24 atoms, and those with Pr, Nd or a noble gas.", "properties": {"work of separation": {"bar": "missed, with an error in a change of 1.18 J/m², against a bar of 0.45 and 1.44 for predicting no change", "least_change_taken_as_resolved": "1.45 J/m²"}, "contact potential": {"bar": "missed, with an error in a change of 0.41 eV, against a bar of 0.30 and 0.82 for predicting no change", "least_change_taken_as_resolved": "0.45 eV"}}}, "warnings": ["Nothing tests whether the two crystals would react, or whether this interface could be grown. Other faces, endings or oxygen contents can give very different values."], "caution": "Some of these results are doubtful; see the notes after them.", "substrate": {"formula": "SrPd5", "space_group": "P6/mmm", "lattice_lengths_A": [5.387, 5.387, 4.39], "face": "(10-10)", "cells_in_the_ending": 1, "outer_planes_before_relaxing": "Pd, Pd₂ at 0.8 Å, Pd at 1.6 Å", "bare_work_function_eV": 5.33}, "film": {"formula": "TiAl", "space_group": "P4/mmm", "lattice_lengths_A": [2.806, 2.806, 4.061], "face": "(110)", "cells_in_the_ending": 1, "outer_planes_before_relaxing": "TiAl, TiAl at 2.0 Å", "bare_work_function_eV": 4.21}, "fit": "6 cells of TiAl(110) on 4 of SrPd₅(10-10), with [1-12] along [0001], in 94.6 Å² and 144 atoms; the film is strained by +2.7% and −4.7% in the plane and +1.1% along its normal", "values": {"work_of_separation_J_per_m2": 4.27, "shortest_distance_across_A": 2.3, "contact_potential_eV": -1.12}, "standard_errors": {}, "definitions": {"work_of_separation_J_per_m2": "The energy to part the interface into two relaxed slabs, with the film still strained.", "shortest_distance_across_A": "The shortest distance between an atom of the substrate and one of the film.", "contact_potential_eV": "The film's work function less the substrate's, on the bare faces that join."}, "search": ["the learned potential PET-MAD, with D3's dispersion, relaxed 32 placings of 2 pairs of endings, and has a work of separation of 4.59 J/m² for this one", "SrPd₅ ends, before relaxing and in one cell of its face, in Pd, Pd₂ at 0.8 Å, Pd at 1.6 Å", "TiAl ends, before relaxing and in one cell of its face, in TiAl, TiAl at 2.0 Å"], "other_endings": [], "bonding": "shortest distance across 2.30 Å (Al–Pd, the film's atom first); contacts within 1.17 times their covalent radii and 0.7 Å of both atoms' shortest: Al–Pd 15.9 per nm² at 2.30–2.88 Å, Ti–Pd 24.3 per nm² at 2.37–3.04 Å", "structure": {"cell_A": [[-8.781, 0.0, 0.0], [-4.39, -10.775, 0.0], [0.0, 0.0, 38.4]], "symbols": "Sr Pd Pd Pd Pd Pd Sr Pd Pd Pd Pd Pd Sr Pd Pd Pd Pd Pd Sr Pd Pd Pd Pd Pd Sr Pd Pd Pd Pd Pd Sr Pd Pd Pd Pd Pd Sr Pd Pd Pd Pd Pd Sr Pd Pd Pd Pd Pd Sr Pd Pd Pd Pd Pd Sr Pd Pd Pd Pd Pd Sr Pd Pd Pd Pd Pd Sr Pd Pd Pd Pd Pd Ti Al Ti Al Ti Al Ti Al Ti Al Ti Al Ti Al Ti Al Ti Al Ti Al Ti Al Ti Al Ti Al Ti Al Ti Al Ti Al Ti Al Ti Al Ti Al Ti Al Ti Al Ti Al Ti Al Ti Al Ti Al Ti Al Ti Al Ti Al Ti Al Ti Al Ti Al Ti Al Ti Al Ti Al Ti Al Ti Al", "substrate_atoms": 72, "positions_from_the_learned_potential_A": [[-8.78, -2.69, 7.37], [-6.59, -0.0, 7.23], [-8.78, -5.39, 8.78], [-6.58, -4.04, 9.56], [-6.58, -1.35, 9.56], [-8.78, -2.69, 10.37], [-13.17, -10.77, 11.89], [-6.59, -2.7, 11.89], [-8.78, -2.69, 13.43], [-6.59, -1.35, 14.21], [-6.59, -4.04, 14.21], [-4.38, -10.75, 14.93], [-8.87, -2.72, 16.42], [-6.65, -0.05, 16.51], [-8.86, -5.39, 18.36], [-6.71, -3.86, 18.63], [-6.42, -1.21, 19.04], [-8.79, -2.44, 19.45], [-4.39, -2.69, 7.37], [-2.2, -0.0, 7.23], [-4.39, -5.39, 8.78], [-2.19, -4.04, 9.56], [-2.19, -1.35, 9.56], [-4.39, -2.69, 10.37], [-8.78, -10.77, 11.89], [-2.2, -2.7, 11.89], [-4.39, -2.69, 13.43], [-2.2, -1.35, 14.21], [-2.2, -4.04, 14.21], [-8.78, -10.75, 14.99], [-4.36, -2.74, 16.43], [-6.49, -10.71, 16.51], [-4.44, -5.24, 18.29], [-2.16, -3.99, 19.11], [-2.27, -1.15, 18.95], [-4.41, -2.77, 19.58], [-8.78, -8.08, 7.37], [-6.59, -5.39, 7.23], [-4.39, -0.0, 8.78], [-6.58, -9.43, 9.56], [-6.58, -6.74, 9.56], [-8.78, -8.08, 10.37], [-8.78, -5.39, 11.89], [-6.59, -8.08, 11.89], [-8.78, -8.08, 13.43], [-6.59, -6.73, 14.21], [-6.59, -9.43, 14.21], [-8.8, -5.39, 14.99], [-8.82, -7.99, 16.53], [-6.61, -5.46, 16.55], [-4.36, -0.03, 17.8], [-6.72, -9.28, 18.88], [-6.55, -6.64, 18.95], [-8.85, -7.77, 19.86], [-4.39, -8.08, 7.37], [-2.2, -5.39, 7.23], [-8.78, -0.0, 8.78], [-10.98, -9.43, 9.56], [-10.97, -6.74, 9.56], [-4.39, -8.08, 10.37], [-4.39, -5.39, 11.89], [-10.98, -8.08, 11.89], [-4.39, -8.08, 13.43], [-10.98, -6.73, 14.21], [-10.98, -9.43, 14.21], [-4.38, -5.41, 15.02], [-4.38, -8.04, 16.6], [-2.2, -5.38, 16.64], [-8.74, -0.04, 18.12], [-10.79, -9.36, 18.77], [-11.22, -6.71, 19.11], [-4.3, -9.05, 20.05], [-3.31, -0.36, 31.17], [-4.4, -3.05, 31.15], [-8.43, -9.34, 29.18], [-5.13, -1.26, 29.2], [-3.3, -0.36, 27.18], [-10.26, -10.24, 27.18], [-8.46, -9.34, 25.19], [-5.14, -1.23, 25.19], [-3.34, -0.3, 23.16], [-10.3, -10.23, 23.09], [-8.7, -10.25, 20.23], [-5.26, -1.54, 21.46], [-6.96, -2.16, 31.17], [-8.06, -4.85, 31.15], [-7.69, -0.36, 29.18], [-8.79, -3.05, 29.2], [-6.96, -2.15, 27.18], [-0.74, -1.26, 27.18], [-7.7, -0.29, 25.2], [-8.79, -3.05, 25.22], [-6.97, -2.18, 23.34], [-0.75, -1.17, 23.24], [-7.75, -0.52, 21.02], [-8.76, -3.09, 21.64], [-1.84, -3.95, 31.17], [-2.94, -6.64, 31.15], [-2.57, -2.15, 29.18], [-3.67, -4.85, 29.2], [-1.84, -3.95, 27.18], [-4.4, -3.05, 27.18], [-2.57, -2.11, 25.24], [-3.66, -4.87, 25.2], [-1.84, -3.96, 23.31], [-4.4, -3.08, 23.31], [-2.46, -2.13, 21.21], [-3.59, -4.54, 21.25], [-5.5, -5.75, 31.17], [-6.6, -8.44, 31.15], [-6.23, -3.95, 29.18], [-7.33, -6.64, 29.2], [-5.5, -5.75, 27.18], [-8.06, -4.85, 27.18], [-6.23, -4.0, 25.25], [-7.32, -6.68, 25.18], [-5.45, -5.78, 23.15], [-8.04, -4.94, 23.24], [-6.32, -4.05, 21.04], [-7.26, -6.68, 21.33], [-9.16, -7.54, 31.17], [-10.26, -10.24, 31.15], [-9.89, -5.75, 29.18], [-10.99, -8.44, 29.2], [-9.16, -7.54, 27.18], [-2.94, -6.64, 27.18], [-9.89, -5.8, 25.22], [-10.99, -8.44, 25.13], [-9.16, -7.59, 23.11], [-2.9, -6.61, 23.07], [-9.82, -5.53, 20.98], [-10.93, -8.37, 21.12], [-4.04, -9.34, 31.17], [-0.74, -1.26, 31.15], [-4.77, -7.54, 29.18], [-5.87, -10.24, 29.2], [-4.03, -9.34, 27.18], [-6.6, -8.44, 27.18], [-4.74, -7.54, 25.19], [-5.87, -10.19, 25.17], [-4.05, -9.25, 23.06], [-6.6, -8.44, 23.23], [-4.66, -6.77, 20.53], [-6.08, -10.23, 21.18]], "relaxed_positions_A": [[-8.78, -2.69, 7.37], [-6.59, -0.0, 7.23], [-8.78, -5.39, 8.78], [-6.58, -4.04, 9.56], [-6.58, -1.35, 9.56], [-8.78, -2.69, 10.37], [-13.17, -10.77, 11.89], [-6.59, -2.7, 11.89], [-8.78, -2.69, 13.43], [-6.59, -1.35, 14.21], [-6.59, -4.04, 14.21], [-4.39, -10.74, 14.92], [-8.87, -2.73, 16.41], [-6.61, -0.06, 16.51], [-8.88, -5.38, 18.37], [-6.74, -3.82, 18.63], [-6.43, -1.15, 19.11], [-8.77, -2.36, 19.41], [-4.39, -2.69, 7.37], [-2.2, -0.0, 7.23], [-4.39, -5.39, 8.78], [-2.19, -4.04, 9.56], [-2.19, -1.35, 9.56], [-4.39, -2.69, 10.37], [-8.78, -10.77, 11.89], [-2.2, -2.7, 11.89], [-4.39, -2.69, 13.43], [-2.2, -1.35, 14.21], [-2.2, -4.04, 14.21], [-8.77, -10.76, 14.99], [-4.37, -2.76, 16.44], [-6.51, -10.71, 16.52], [-4.44, -5.19, 18.49], [-2.13, -3.95, 19.16], [-2.23, -1.07, 19.03], [-4.4, -2.71, 19.59], [-8.78, -8.08, 7.37], [-6.59, -5.39, 7.23], [-4.39, -0.0, 8.78], [-6.58, -9.43, 9.56], [-6.58, -6.74, 9.56], [-8.78, -8.08, 10.37], [-8.78, -5.39, 11.89], [-6.59, -8.08, 11.89], [-8.78, -8.08, 13.43], [-6.59, -6.73, 14.21], [-6.59, -9.43, 14.21], [-8.79, -5.39, 14.98], [-8.79, -7.99, 16.53], [-6.56, -5.46, 16.58], [-4.35, -0.05, 17.86], [-6.71, -9.23, 18.89], [-6.56, -6.59, 19.0], [-8.85, -7.76, 19.87], [-4.39, -8.08, 7.37], [-2.2, -5.39, 7.23], [-8.78, -0.0, 8.78], [-10.98, -9.43, 9.56], [-10.97, -6.74, 9.56], [-4.39, -8.08, 10.37], [-4.39, -5.39, 11.89], [-10.98, -8.08, 11.89], [-4.39, -8.08, 13.43], [-10.98, -6.73, 14.21], [-10.98, -9.43, 14.21], [-4.38, -5.4, 14.96], [-4.37, -8.0, 16.6], [-2.25, -5.39, 16.68], [-8.73, -0.01, 18.03], [-10.77, -9.32, 18.72], [-11.24, -6.69, 19.15], [-4.26, -9.15, 20.04], [-3.32, -0.37, 31.19], [-4.42, -3.07, 31.17], [-8.44, -9.35, 29.2], [-5.15, -1.27, 29.22], [-3.32, -0.37, 27.2], [-10.27, -10.25, 27.2], [-8.49, -9.36, 25.21], [-5.16, -1.26, 25.2], [-3.34, -0.29, 23.17], [-10.31, -10.26, 23.11], [-8.7, -10.21, 20.3], [-5.28, -1.53, 21.48], [-6.98, -2.17, 31.19], [-8.08, -4.86, 31.17], [-7.71, -0.37, 29.2], [-8.81, -3.07, 29.22], [-6.98, -2.17, 27.2], [-0.76, -1.27, 27.2], [-7.73, -0.32, 25.22], [-8.81, -3.08, 25.24], [-7.0, -2.24, 23.34], [-0.77, -1.2, 23.25], [-7.76, -0.55, 21.11], [-8.79, -3.13, 21.57], [-1.86, -3.97, 31.19], [-2.96, -6.66, 31.17], [-2.59, -2.17, 29.2], [-3.69, -4.86, 29.22], [-1.86, -3.97, 27.2], [-4.42, -3.07, 27.2], [-2.58, -2.12, 25.24], [-3.67, -4.89, 25.22], [-1.86, -3.97, 23.31], [-4.41, -3.11, 23.3], [-2.5, -2.09, 21.25], [-3.6, -4.58, 21.18], [-5.52, -5.76, 31.19], [-6.62, -8.45, 31.17], [-6.25, -3.97, 29.2], [-7.35, -6.66, 29.22], [-5.52, -5.76, 27.2], [-8.08, -4.86, 27.2], [-6.25, -4.02, 25.26], [-7.33, -6.7, 25.19], [-5.46, -5.78, 23.15], [-8.06, -4.95, 23.24], [-6.31, -4.07, 21.05], [-7.3, -6.67, 21.35], [-9.18, -7.56, 31.19], [-10.28, -10.25, 31.17], [-9.91, -5.76, 29.2], [-11.01, -8.45, 29.22], [-9.17, -7.56, 27.2], [-2.96, -6.66, 27.2], [-9.9, -5.82, 25.23], [-11.01, -8.45, 25.14], [-9.19, -7.63, 23.12], [-2.92, -6.62, 23.09], [-9.84, -5.6, 21.04], [-10.94, -8.39, 21.1], [-4.06, -9.35, 31.19], [-0.76, -1.27, 31.17], [-4.79, -7.56, 29.2], [-5.88, -10.25, 29.22], [-4.05, -9.35, 27.2], [-6.62, -8.46, 27.2], [-4.75, -7.55, 25.21], [-5.89, -10.2, 25.18], [-4.07, -9.26, 23.07], [-6.61, -8.43, 23.24], [-4.72, -6.9, 20.63], [-6.09, -10.22, 21.19]], "largest_force_eV_per_A": 0.029}, "notes_on_the_results": {"warnings": ["The interface has rearranged, moving an atom of Ti in TiAl by 1.3 Å. The work includes that, and another search could end elsewhere."]}, "run_times": ["structure search with the learned potential PET-MAD and D3 (144 atoms): 282 s on 16 vCPUs (AMD EPYC).", "r²SCAN+rVV10 relaxation of a slab in our DFT code, 3 runs (72 to 144 atoms): 40 to 293 s each on 16 vCPUs (AMD EPYC, Intel Xeon).", "r²SCAN+rVV10 single point of a slab in our DFT code, 3 runs (72 to 144 atoms): 52 to 387 s each on 16 vCPUs (AMD EPYC, Intel Xeon)."]}